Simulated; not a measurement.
{"series": "As on Ge's site in different crystals, at a charge of +1, as a scatterer of heat", "what_changes": "the host, in order of its own conductivity", "about": "These values are gathered from the members' own records, and the series may have further members that aren't given here. A pair of members is compared in the methods that have both. The methods disagree on it if two put it in opposite orders, each by more than any stated margin, and it's otherwise too close to tell if one is within that margin. Signs are counted likewise. A percentage is null where the mean size is within the margin. Agreement between methods doesn't show that they're right.", "quantities": [{"quantity": "the thermal resistivity that 1e20 defects per cm³ add at 300 K, in m K/kW", "methods_and_checks": ["Each value is from VASP's force constants in that method, our T-matrix for one defect, and phono3py's Boltzmann equation, with our own sum over the three lowest branches. HSE06 and PBEsol take part of their force constants from r²SCAN, so the three aren't independent. Scattering by free carriers is left out, and for dopants that give them the measured added resistivity is typically four times r²SCAN's. For other impurities r²SCAN's is typically off by a factor of 1.6, either way. Both missed our pass mark of 1.5. Defects nearly always lower the conductivity, so the tally of signs says little here."], "members": [{"member": "rutile GeO2", "r²SCAN": 0.739, "HSE06": 0.744, "PBEsol": 0.824}, {"member": "Ge", "r²SCAN": 0.787, "HSE06": 0.69, "PBEsol": 0.85}], "agreement": {"all methods": {"on_each_member's_sign": {"agree": 2, "disagree": 0}, "on_each_pair's_order": {"agree": 0, "disagree": 1}}, "HSE06 against r²SCAN": {"on_each_member's_sign": {"agree": 2, "disagree": 0}, "on_each_pair's_order": {"agree": 0, "disagree": 1}, "mean_difference": -0.046, "mean_absolute_difference_as_percent_of_the_mean_size": 6.7, "mean_absolute_difference_in_changes_between_members_as_percent_of_their_mean_size": 212.5}, "PBEsol against r²SCAN": {"on_each_member's_sign": {"agree": 2, "disagree": 0}, "on_each_pair's_order": {"agree": 1, "disagree": 0}, "mean_difference": 0.074, "mean_absolute_difference_as_percent_of_the_mean_size": 9.7, "mean_absolute_difference_in_changes_between_members_as_percent_of_their_mean_size": 45.8}}}, {"quantity": "the fall in the conductivity, as a mean over directions, at 300 K with 1e20 defects per cm³, in per cent", "methods_and_checks": ["Each value is from VASP's force constants in that method, our T-matrix for one defect, and phono3py's Boltzmann equation, with our own sum over the three lowest branches. HSE06 and PBEsol take part of their force constants from r²SCAN, so the three aren't independent. Scattering by free carriers is left out, and for dopants that give them the measured added resistivity is typically four times r²SCAN's. For other impurities r²SCAN's is typically off by a factor of 1.6, either way. Both missed our pass mark of 1.5. Defects nearly always lower the conductivity, so the tally of signs says little here."], "members": [{"member": "rutile GeO2", "r²SCAN": 3.8, "HSE06": 3.7, "PBEsol": 3.6}, {"member": "Ge", "r²SCAN": 4.4, "HSE06": 4.2, "PBEsol": 4.0}], "agreement": {"margin": 1.0, "all methods": {"on_each_member's_sign": {"agree": 2, "disagree": 0}, "on_each_pair's_order": {"agree": 0, "disagree": 0, "too_close_to_tell": 1}}, "HSE06 against r²SCAN": {"on_each_member's_sign": {"agree": 2, "disagree": 0}, "on_each_pair's_order": {"agree": 0, "disagree": 0, "too_close_to_tell": 1}, "mean_difference": -0.15, "mean_absolute_difference_as_percent_of_the_mean_size": 3.7, "mean_absolute_difference_in_changes_between_members_as_percent_of_their_mean_size": null}, "PBEsol against r²SCAN": {"on_each_member's_sign": {"agree": 2, "disagree": 0}, "on_each_pair's_order": {"agree": 0, "disagree": 0, "too_close_to_tell": 1}, "mean_difference": -0.3, "mean_absolute_difference_as_percent_of_the_mean_size": 7.3, "mean_absolute_difference_in_changes_between_members_as_percent_of_their_mean_size": null}}}, {"quantity": "the guest's mean stiffness against being moved alone, as a change in per cent from that of the atom that it replaces", "methods_and_checks": ["Each value is from VASP's force constants in that method, our T-matrix for one defect, and phono3py's Boltzmann equation, with our own sum over the three lowest branches. HSE06 and PBEsol take part of their force constants from r²SCAN, so the three aren't independent. Scattering by free carriers is left out, and for dopants that give them the measured added resistivity is typically four times r²SCAN's. For other impurities r²SCAN's is typically off by a factor of 1.6, either way. Both missed our pass mark of 1.5."], "members": [{"member": "rutile GeO2", "r²SCAN": 17.0, "HSE06": 24.0, "PBEsol": 19.0}, {"member": "Ge", "r²SCAN": -10.0, "HSE06": -8.0, "PBEsol": -9.0}], "agreement": {"margin": 2.0, "all methods": {"on_each_member's_sign": {"agree": 2, "disagree": 0}, "on_each_pair's_order": {"agree": 1, "disagree": 0}}, "HSE06 against r²SCAN": {"on_each_member's_sign": {"agree": 2, "disagree": 0}, "on_each_pair's_order": {"agree": 1, "disagree": 0}, "mean_difference": 4.5, "mean_absolute_difference_as_percent_of_the_mean_size": 33.3, "mean_absolute_difference_in_changes_between_members_as_percent_of_their_mean_size": 18.5}, "PBEsol against r²SCAN": {"on_each_member's_sign": {"agree": 2, "disagree": 0}, "on_each_pair's_order": {"agree": 1, "disagree": 0}, "mean_difference": 1.5, "mean_absolute_difference_as_percent_of_the_mean_size": 11.1, "mean_absolute_difference_in_changes_between_members_as_percent_of_their_mean_size": 3.7}}}]}